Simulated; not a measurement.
{"property": "core-level binding energies and their shifts (XPS)", "surface": "bare wurtzite ZnO(10-10)", "species": "What this step leaves on the surface.", "step": "Dissociative adsorption, on bare wurtzite ZnO(10-10): Hf(NEtMe)₄ dissociates at its bond to NEtMe", "equation": "Hf(NEtMe)₄ → Hf(NEtMe)₃* + NEtMe*", "notation": "A star marks what is bound to the surface. NEtMe is ethylmethylamido.", "molecules": ["Hf(NEtMe)₄, tetrakis(ethylmethylamido)hafnium (TEMAH)"], "structure_from": "r²SCAN+rVV10 in our DFT code relaxed it, after a search with a learned potential. In that functional the step's energy is -4.38 eV, where a negative one is downhill. That doesn't show that the step occurs, and the product may have lower forms.", "series": ["Core levels after a step on several surfaces: Hf(NEtMe)₄ dissociates at its bond to NEtMe, changing the surface", "Core levels after a step on bare wurtzite ZnO(10-10): HfL₄ dissociates at its bond to L, changing the ligand L"], "slab": "The slab was cut from the bulk crystal, with 4 bilayers, of which the lowest 2 are held. Its back is bare and relaxed. Here its cell has 64 Zn, 64 O, Hf, 12 C, 4 N and 32 H in all, on 1.34 nm², which makes 0.75 of the added species per nm².", "definition": "A binding energy is the energy that takes one electron out of that atom's core shell, with the other electrons relaxed and the nuclei held, as in the main line of an X-ray photoelectron spectrum (XPS). It counts from the clean face's vacuum level, with the substrate's own lines held where they are on the clean face, as spectra are aligned in practice. A measured spectrum counts from the sample's Fermi level, and so lies several eV lower, so it's the distances between the lines here, the substrate's included, that compare with one. A shift is this line less the other, so that a positive one is a higher binding energy. Its initial-state part is the change in the depth of the shell's Kohn–Sham level without a hole, and its final-state part is the rest, which is negative where the hole is better screened. Satellites, multiplets and vibrations are left out.", "method": "Plane-wave PAW DFT in VASP 6.6.1, in r²SCAN, HSE06 and PBEsol, all on that one structure, with a cutoff of 450 eV, real-space projectors, Gaussian smearing of 0.05 eV, the Γ point, and the Coulomb kernel cut off across the vacuum. The PAW files are Zn, O, Hf_sv_GW, C, N_GW and H. Each energy is the difference of two self-consistent total energies, with and without the hole (ΔSCF). The hole is spherical and has no spin, and the rest of the core is frozen. The runs have no spin. The electron leaves the slab. Our own classical correction turns the thin slab, with a hole in every cell, into a thick solid with one hole. It treats the hole as a charge in a layered dielectric (after Komsa and Pasquarello, Phys. Rev. Lett. 110, 095505, 2013), whose permittivity is the slab's own answer to a field in r²SCAN. With a hole the bands' fillings are held, with few or no empty bands, so VASP's warnings of too few bands and of their order are expected. The energy is minimised until a step gains under 3 meV, or for at most 16 steps (twice, if those still gain over 30), in PBEsol from the ground state's orbitals, and then in each other functional from the last one's. That aims at the state which grows out of the ground state, though where the hole pulls an empty level down, electrons can drift into it. Charges are Bader's, from critic2, and count the hole's own. They're only a rough guide to a shift, since a hole makes its atom's basin swell, and the border between two atoms of one element moves easily. So a species' gain of Bader electrons overstates what the hole draws from the slab, most of all where its atom is bonded to the surface. A bond here is a distance within about 0.4 Å of the sum of two covalent radii.", "scale": "The calculation gives only differences, so each functional is made to match one measured line of each element, which no shift depends on: Hf 4f7/2 at 14.2 eV from the Fermi level in hafnium (as given by the X-Ray Data Booklet), with HSE06 made to match r²SCAN on HfCl4 gas instead; N 1s at 405.52 eV in NH3 gas (as given by Jana and Herbert, 2023); C 1s at 290.84 eV in CH4 gas (as given by Wang and Chong, 2025); Zn 2p3/2 at 1021.8 eV from the Fermi level in zinc (as given by the X-Ray Data Booklet), with HSE06 made to match r²SCAN on ZnMe2 gas instead; O 1s at 539.9 eV in H2O gas (as given by Ozaki et al., 2016). ", "known_errors": "Our lab check was on OH, water and small molecules on oxides, half of them on TiO₂. r²SCAN missed 14 measured shifts between two lines of one element in one sample by 0.30 eV on average, or 11% of their mean size (HSE06 by 0.31 eV and PBEsol by 0.29 eV), and by 1.1 at most, and had the right sign in 14 of the 14 of 0.2 eV or more. It missed 4 distances between lines of unlike elements by 0.34 eV on average, or 0.16% (HSE06 by 0.26 eV and PBEsol by 0.53 eV), and by 0.5 at most. That met our own marks. It had no case like this one, with such a species on this sort of substrate, so these values' errors may be larger. A transition metal's own line in a compound is less sure: r²SCAN missed 6 measured shifts of Ti, Cr, Fe and Co between gases by 0.45 eV on average, or 18% (HSE06 by 0.30 eV). The scale of Hf and Zn is set in a metallic crystal, and carries over to other materials less well. On such scales r²SCAN's binding energies of gases were off from measurements by -0.1 to +0.1 eV for Sn, -1.2 to -0.3 eV for Ti, -1.1 to -0.3 eV for Cr, +0.3 to +0.4 eV for Fe and +0.2 to +0.9 eV for Co (at most 0.3%), and no other element was tested. A distance between such a line and another element's has that error too, and shifts between like compounds should be surer. On the molecules by which we chose the PAW files, r²SCAN's shifts differed on average from those of all-electron PySCF, whose whole core relaxes, by 0.04 eV for Hf (2%; 3 molecules; 0.25 eV in the final-state part alone), 0.04 eV for N (1%; 8 molecules; 0.02 eV in the final-state part alone), 0.05 eV for C (1%; 10 molecules; 0.03 eV in the final-state part alone), 0.14 eV for Zn (6%; 3 molecules; 0.29 eV in the final-state part alone) and 0.03 eV for O (2%; 8 molecules; 0.05 eV in the final-state part alone). In tests on a few insulators and semiconductors, a line moved by 0.03 eV on average and 0.16 at most with the holes twice as far apart, at the same coverage (21 holes, in PBEsol); by 0.03 eV on average and 0.10 at most with a thicker slab (9 holes, in PBEsol); by 0.01 eV on average and 0.08 at most with a finer k-mesh (15 holes, in PBEsol); by 0.03 eV on average and 0.13 at most with a cutoff of 600 eV and exact projectors (9 holes, in r²SCAN). Between our thin slabs of one compound, the distance of the substrate's own lines from each other varies by up to about 0.4 eV (0.7 in SrTiO₃). No shift of a surface species from a free molecule was checked against measurements, and such a one also has the error of the face's vacuum level. The lines are for this coverage, and include the field of the species in the other cells. In three PBEsol tests outside metals, a quarter of the coverage moved a line by 0.14 to 0.37 eV, or 14 to 27% of the species' change to the vacuum level. A line also depends on its structure: bonds 0.02 Å shorter moved one molecule's Hf 4f by 0.22 eV.", "doubts_on_the_structure": ["Each line's atom is described by its bonds in the structure that was used."], "not_calculated": "The lines of 2 further sorts of atom in or beside the species.", "substrate": {"about": "Its own lines are of a hole on one atom near the clean slab's middle, which is only 5 Å under its outermost atoms, moved by their initial-state shifts to the mean of that element's atoms there.", "binding_energy_eV": {"Zn 2p3/2": {"r²SCAN": 1026.1, "HSE06": 1026.16, "PBEsol": 1026.03}, "O 1s": {"r²SCAN": 535.47, "HSE06": 535.37, "PBEsol": 535.62}}, "electronic_permittivity_in_the_slab's_middle_in_r²SCAN": 4.6, "change_of_the_vacuum_level_from_the_clean_face's_in_r²SCAN_eV": -0.94}, "lines": [{"line": "Hf 4f7/2", "atom": "Hf1", "which_is": "Hf in C9H24HfN3, bonded to 3 N, and to 2 O of the surface", "atoms_like_it_with_itself": 1, "bond_lengths_ang": {"N": [2.08, 2.21, 2.28], "surface O": [1.96, 2.12]}, "height_over_the_clean_face's_outermost_heavy_atom_ang": 1.8, "binding_energy_eV": {"r²SCAN": 21.19, "HSE06": 21.2, "PBEsol": 20.85}, "shifts": [{"from": "free Hf(NEtMe)4's Hf bonded to 4 N", "eV": {"r²SCAN": 1.05, "HSE06": 1.07, "PBEsol": 0.99}, "initial-state_part_in_r²SCAN_eV": 2.0, "final-state_part_in_r²SCAN_eV": -0.95}], "in_r²SCAN": {"bader_charge_without_and_with_the_hole_e": [2.44, 2.46], "species'_gain_of_bader_electrons_with_the_hole": 0.42, "correction_for_the_hole's_images_already_included_eV": 2.81}}, {"line": "N 1s", "atom": "N2", "which_is": "N in C3H8N, bonded to 2 C, and to 2 Zn of the surface", "atoms_like_it_with_itself": 1, "bond_lengths_ang": {"C": [1.47, 1.48], "surface Zn": [2.05, 2.05]}, "height_over_the_clean_face's_outermost_heavy_atom_ang": 1.6, "binding_energy_eV": {"r²SCAN": 402.86, "HSE06": 402.86, "PBEsol": 403.1}, "shifts": [{"from": "free Hf(NEtMe)4's N bonded to 2 C and Hf", "eV": {"r²SCAN": 0.11, "HSE06": 0.04, "PBEsol": 0.17}, "initial-state_part_in_r²SCAN_eV": 1.38, "final-state_part_in_r²SCAN_eV": -1.27}], "in_r²SCAN": {"bader_charge_without_and_with_the_hole_e": [-1.19, -1.17], "species'_gain_of_bader_electrons_with_the_hole": 0.34, "correction_for_the_hole's_images_already_included_eV": 2.75}}, {"line": "C 1s", "atom": "C3", "which_is": "C in C9H24HfN3, bonded to 3 H and N", "atoms_like_it_with_itself": 3, "bond_lengths_ang": {"H": [1.09, 1.1, 1.1], "N": [1.48]}, "height_over_the_clean_face's_outermost_heavy_atom_ang": 2.2, "binding_energy_eV": {"r²SCAN": 290.77, "HSE06": 290.82, "PBEsol": 290.68}, "shifts": [{"from": "free Hf(NEtMe)4's C bonded to 3 H and N (the mean of 4 such atoms, at 290.79 eV in r²SCAN, which lie from 290.73 to 290.92)", "eV": {"r²SCAN": -0.02, "HSE06": 0.0, "PBEsol": -0.08}, "initial-state_part_in_r²SCAN_eV": 1.12, "final-state_part_in_r²SCAN_eV": -1.14}], "in_r²SCAN": {"bader_charge_without_and_with_the_hole_e": [0.32, -0.81], "species'_gain_of_bader_electrons_with_the_hole": 0.17, "range_of_the_like_atoms'_initial-state_shifts_from_this_one_eV": [-0.07, 0.09], "correction_for_the_hole's_images_already_included_eV": 2.8}}, {"line": "N 1s", "atom": "N4", "which_is": "N in C9H24HfN3, bonded to 2 C and Hf, and to Zn of the surface", "atoms_like_it_with_itself": 2, "bond_lengths_ang": {"C": [1.48, 1.48], "Hf": [2.28], "surface Zn": [2.04]}, "height_over_the_clean_face's_outermost_heavy_atom_ang": 1.8, "binding_energy_eV": {"r²SCAN": 403.46, "HSE06": 403.53, "PBEsol": 403.62}, "shifts": [{"from": "free Hf(NEtMe)4's N bonded to 2 C and Hf", "eV": {"r²SCAN": 0.71, "HSE06": 0.72, "PBEsol": 0.68}, "initial-state_part_in_r²SCAN_eV": 1.79, "final-state_part_in_r²SCAN_eV": -1.08}], "in_r²SCAN": {"bader_charge_without_and_with_the_hole_e": [-1.23, -1.19], "species'_gain_of_bader_electrons_with_the_hole": 0.26, "correction_for_the_hole's_images_already_included_eV": 2.78}}, {"line": "N 1s", "atom": "N5", "which_is": "N in C9H24HfN3, bonded to 2 C and Hf", "atoms_like_it_with_itself": 1, "bond_lengths_ang": {"C": [1.45, 1.46], "Hf": [2.08]}, "height_over_the_clean_face's_outermost_heavy_atom_ang": 3.8, "binding_energy_eV": {"r²SCAN": 402.82, "HSE06": 402.84, "PBEsol": 402.98}, "shifts": [{"from": "free Hf(NEtMe)4's N bonded to 2 C and Hf", "eV": {"r²SCAN": 0.07, "HSE06": 0.03, "PBEsol": 0.05}, "initial-state_part_in_r²SCAN_eV": 0.99, "final-state_part_in_r²SCAN_eV": -0.92}], "in_r²SCAN": {"bader_charge_without_and_with_the_hole_e": [-1.31, -1.21], "species'_gain_of_bader_electrons_with_the_hole": 0.26, "correction_for_the_hole's_images_already_included_eV": 2.99}}, {"line": "C 1s", "atom": "C6", "which_is": "C in C3H8N, bonded to 2 H, N and C", "atoms_like_it_with_itself": 1, "bond_lengths_ang": {"H": [1.09, 1.1], "N": [1.48], "C": [1.52]}, "height_over_the_clean_face's_outermost_heavy_atom_ang": 2.3, "binding_energy_eV": {"r²SCAN": 290.15, "HSE06": 290.16, "PBEsol": 290.17}, "shifts": [{"from": "free Hf(NEtMe)4's C bonded to 2 H, N and C", "eV": {"r²SCAN": -0.67, "HSE06": -0.7, "PBEsol": -0.66}, "initial-state_part_in_r²SCAN_eV": 0.46, "final-state_part_in_r²SCAN_eV": -1.13}], "in_r²SCAN": {"bader_charge_without_and_with_the_hole_e": [0.38, -0.73], "species'_gain_of_bader_electrons_with_the_hole": 0.2, "correction_for_the_hole's_images_already_included_eV": 2.81}}, {"line": "C 1s", "atom": "C7", "which_is": "C in C9H24HfN3, bonded to 3 H and C", "atoms_like_it_with_itself": 3, "bond_lengths_ang": {"H": [1.09, 1.09, 1.09], "C": [1.52]}, "height_over_the_clean_face's_outermost_heavy_atom_ang": 4.0, "binding_energy_eV": {"r²SCAN": 290.09, "HSE06": 290.1, "PBEsol": 290.06}, "shifts": [{"from": "free Hf(NEtMe)4's C bonded to 3 H and C", "eV": {"r²SCAN": -0.02, "HSE06": -0.01, "PBEsol": -0.05}, "initial-state_part_in_r²SCAN_eV": 0.99, "final-state_part_in_r²SCAN_eV": -1.01}], "in_r²SCAN": {"bader_charge_without_and_with_the_hole_e": [0.03, -1.1], "species'_gain_of_bader_electrons_with_the_hole": 0.19, "range_of_the_like_atoms'_initial-state_shifts_from_this_one_eV": [-0.05, 0.19], "correction_for_the_hole's_images_already_included_eV": 2.99}}, {"line": "C 1s", "atom": "C8", "which_is": "C in C9H24HfN3, bonded to 2 H, N and C", "atoms_like_it_with_itself": 3, "bond_lengths_ang": {"H": [1.1, 1.1], "N": [1.48], "C": [1.52]}, "height_over_the_clean_face's_outermost_heavy_atom_ang": 2.8, "binding_energy_eV": {"r²SCAN": 290.79, "HSE06": 290.83, "PBEsol": 290.77}, "shifts": [{"from": "free Hf(NEtMe)4's C bonded to 2 H, N and C", "eV": {"r²SCAN": -0.03, "HSE06": -0.03, "PBEsol": -0.07}, "initial-state_part_in_r²SCAN_eV": 1.07, "final-state_part_in_r²SCAN_eV": -1.1}], "in_r²SCAN": {"bader_charge_without_and_with_the_hole_e": [0.34, -0.78], "species'_gain_of_bader_electrons_with_the_hole": 0.19, "range_of_the_like_atoms'_initial-state_shifts_from_this_one_eV": [-0.09, 0.08], "correction_for_the_hole's_images_already_included_eV": 2.86}}, {"line": "Zn 2p3/2", "atom": "Zn9", "which_is": "surface Zn bonded to 3 O, and to N of the species", "atoms_like_it_with_itself": 2, "bond_lengths_ang": {"O": [1.94, 2.02, 2.03], "species N": [2.05]}, "height_over_the_clean_face's_outermost_heavy_atom_ang": 0.1, "binding_energy_eV": {"r²SCAN": 1026.05, "HSE06": 1026.1, "PBEsol": 1025.99}, "shifts": [{"from": "the substrate's own line", "eV": {"r²SCAN": -0.05, "HSE06": -0.06, "PBEsol": -0.04}, "initial-state_part_in_r²SCAN_eV": 0.0, "final-state_part_in_r²SCAN_eV": -0.05}], "in_r²SCAN": {"bader_charge_without_and_with_the_hole_e": [1.24, 1.79], "correction_for_the_hole's_images_already_included_eV": 2.62}}, {"line": "Zn 2p3/2", "atom": "Zn10", "which_is": "surface Zn bonded to 3 O, and to N of the species", "atoms_like_it_with_itself": 2, "bond_lengths_ang": {"O": [1.94, 1.95, 2.03], "species N": [2.05]}, "height_over_the_clean_face's_outermost_heavy_atom_ang": -0.1, "binding_energy_eV": {"r²SCAN": 1026.46, "HSE06": 1026.53, "PBEsol": 1026.36}, "shifts": [{"from": "the substrate's own line", "eV": {"r²SCAN": 0.36, "HSE06": 0.37, "PBEsol": 0.33}, "initial-state_part_in_r²SCAN_eV": 0.49, "final-state_part_in_r²SCAN_eV": -0.13}], "in_r²SCAN": {"bader_charge_without_and_with_the_hole_e": [1.23, 1.8], "range_of_the_like_atoms'_initial-state_shifts_from_this_one_eV": [0.0, 0.09], "correction_for_the_hole's_images_already_included_eV": 2.65}}, {"line": "O 1s", "atom": "O11", "which_is": "surface O bonded to 2 Zn, and to Hf of the species", "atoms_like_it_with_itself": 1, "bond_lengths_ang": {"Zn": [2.04, 2.11], "species Hf": [1.96]}, "height_over_the_clean_face's_outermost_heavy_atom_ang": 0.6, "binding_energy_eV": {"r²SCAN": 535.46, "HSE06": 535.42, "PBEsol": 535.55}, "shifts": [{"from": "the substrate's own line", "eV": {"r²SCAN": -0.01, "HSE06": 0.05, "PBEsol": -0.07}, "initial-state_part_in_r²SCAN_eV": 0.07, "final-state_part_in_r²SCAN_eV": -0.08}], "in_r²SCAN": {"bader_charge_without_and_with_the_hole_e": [-1.25, -0.78], "correction_for_the_hole's_images_already_included_eV": 2.7}}, {"line": "O 1s", "atom": "O12", "which_is": "surface O bonded to 3 Zn, and to Hf of the species", "atoms_like_it_with_itself": 1, "bond_lengths_ang": {"Zn": [1.95, 2.01, 2.03], "species Hf": [2.12]}, "height_over_the_clean_face's_outermost_heavy_atom_ang": 0.0, "binding_energy_eV": {"r²SCAN": 535.26, "HSE06": 535.19, "PBEsol": 535.39}, "shifts": [{"from": "the substrate's own line", "eV": {"r²SCAN": -0.21, "HSE06": -0.18, "PBEsol": -0.23}, "initial-state_part_in_r²SCAN_eV": -0.31, "final-state_part_in_r²SCAN_eV": 0.1}], "in_r²SCAN": {"bader_charge_without_and_with_the_hole_e": [-1.3, -0.81], "correction_for_the_hole's_images_already_included_eV": 2.66}}, {"line": "Zn 2p3/2", "atom": "Zn13", "which_is": "surface Zn bonded to 3 O", "atoms_like_it_with_itself": 1, "bond_lengths_ang": {"O": [1.84, 1.92, 1.93]}, "height_over_the_clean_face's_outermost_heavy_atom_ang": -1.0, "binding_energy_eV": {"r²SCAN": 1026.8, "HSE06": 1026.92, "PBEsol": 1026.66}, "shifts": [{"from": "the substrate's own line", "eV": {"r²SCAN": 0.7, "HSE06": 0.76, "PBEsol": 0.63}, "initial-state_part_in_r²SCAN_eV": 0.8, "final-state_part_in_r²SCAN_eV": -0.1}], "in_r²SCAN": {"bader_charge_without_and_with_the_hole_e": [1.22, 1.78], "correction_for_the_hole's_images_already_included_eV": 2.56}}], "agreement_of_the_functionals": {"shifts_whose_sign_they_agree_on": 6, "shifts_whose_sign_they_disagree_on": 0, "other_shifts_within_0.1_eV_of_zero_in_one_or_more": 7, "their_mean_span": "0.06 eV, or 21% of the shifts' mean size"}, "clean_face's_top_atoms'_binding_energies_in_r²SCAN_eV": ["O bonded to 3 Zn, 0.0 Å deep: 534.74", "Zn bonded to 3 O, 0.3 Å deep: 1026.92", "Zn bonded to 4 O, 0.8 Å deep: 1025.75", "O bonded to 4 Zn, 1.0 Å deep: 535.83"], "structure": {"about": "In Å, with z along the outward normal. The atoms with lines are numbered, and the rest of the species and the slab's nearest atoms follow.", "cell_ang": [[12.903, 0.0, 0.0], [0.0, 10.392, 0.0], [0.0, 0.0, 26.0]], "atoms": ["Hf1 0.00 0.00 0.00", "N2 3.74 -2.39 -0.16", "C3 -2.40 1.82 0.47", "N4 -0.99 2.05 0.08", "N5 0.56 0.19 2.00", "C6 3.76 -3.67 0.58", "C7 0.07 -3.27 2.20", "C8 -0.42 3.01 1.06", "Zn9 5.15 -2.11 -1.62", "Zn10 -1.08 -2.12 -1.83", "O11 1.57 -0.19 -1.16", "O12 -1.14 -0.09 -1.78", "Zn13 3.97 0.48 -2.77", "C 2.30 -0.04 3.80", "C 1.74 0.76 2.63", "C -0.52 0.04 2.95", "H 1.62 -0.04 4.65", "H 2.48 -1.08 3.52", "H 3.25 0.39 4.13", "H 2.52 0.87 1.87", "H 1.52 1.78 2.99", "H -1.45 -0.25 2.45", "H -0.33 -0.74 3.70", "H -0.73 0.98 3.50", "C 5.11 -4.02 1.17", "C 3.75 -1.28 0.80", "H 5.47 -3.26 1.87", "H 5.84 -4.15 0.36", "H 5.06 -4.97 1.71", "H 3.44 -4.47 -0.10", "H 3.01 -3.63 1.38", "H 4.61 -1.33 1.48", "H 2.84 -1.30 1.41", "H 3.81 -0.33 0.27", "C -0.08 -3.14 0.69", "N -0.90 -2.01 0.21", "C -2.30 -2.12 0.67", "H -0.89 -3.39 2.70", "H 0.58 -2.40 2.61", "H 0.67 -4.16 2.42", "H 0.92 -3.05 0.25", "H -0.50 -4.07 0.28", "H -2.91 -1.32 0.23", "H -2.40 -2.05 1.76", "H -2.73 -3.09 0.37", "C 0.99 3.41 0.71", "H 1.49 3.91 1.55", "H 1.01 4.12 -0.13", "H 1.61 2.54 0.45", "H -1.05 3.91 1.09", "H -0.45 2.57 2.06", "H -2.99 2.75 0.41", "H -2.48 1.48 1.52", "H -2.88 1.08 -0.17", "O 5.32 -0.18 -1.71", "O 3.69 -0.11 -4.57", "O 3.71 2.39 -2.74", "O -2.69 -2.77 -2.68", "Zn -2.78 0.49 -2.66", "O 0.62 -2.68 -2.59", "Zn 0.52 0.46 -2.77", "O 3.67 -2.66 -2.87", "O 6.83 -2.71 -2.58", "Zn -1.07 3.04 -1.70", "Zn 2.27 -2.14 -1.57", "O 2.15 5.11 -1.85", "Zn 2.11 3.30 -2.18", "O 8.59 -0.19 -1.73", "O 5.30 5.08 -1.83", "O -1.07 4.95 -1.79", "Zn 3.73 5.79 -2.70", "Zn 8.55 -2.02 -2.09", "O -2.70 2.45 -2.71", "Zn -4.33 3.26 -2.14", "Zn 0.48 5.71 -2.59", "Zn 6.95 0.41 -2.52", "Zn 5.38 0.46 -5.46", "Zn 0.54 -2.19 -4.51"]}, "run_times": ["the ground state of a slab in VASP, in PBEsol and then r²SCAN and then HSE06, with its answer to a field (177 atoms): 4,702 s on 16 vCPUs (Intel Xeon).", "a core hole of a slab in VASP, in PBEsol and then r²SCAN and then HSE06, 13 runs (177 atoms): 3,247 to 5,553 s each on 16 vCPUs (AMD EPYC, Intel Xeon)."]}